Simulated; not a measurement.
{"formula": "LaO2", "space_group": "P-1", "property": "magnetic ordering temperature, exchange couplings and magnons", "method": {"name": "r²SCAN linear response, with a classical Monte Carlo", "program": "The DFT code and UppASD 6.0.2", "known_error": "Our tests had too few crystals with such spins to give its error."}, "notes": ["These values belong to the calculated collinear order, which may well not be the real one, and another order would have others.", "The spins are turned slightly, with all the electrons free to relax, and the energy is mapped on E = −Σ J e·e over pairs of unit vectors, so a positive J favours parallel spins.", "The response is on a k-mesh of 225 points, with 102 empty bands and a smearing of 0.05 eV.", "The Curie–Weiss temperature is much rougher than an ordering temperature, and can have the wrong sign where couplings compete.", "With the same couplings, quantum spins S would have mean-field and Curie–Weiss temperatures (S + 1)/S times as large as these classical ones.", "An element's sites are numbered as they come in the structure.", "The remaining notes are on the crystal's structure and ground state.", "Where the moments lie on non-metals, the gap in r²SCAN can be far narrower than a hybrid functional's.", "r²SCAN can choose the wrong magnetic order, or give one to a crystal that really has none."], "caution": "Some of these results are doubtful; see the notes after them.", "structure": {"cell": {"a": 3.952, "b": 6.009, "c": 7.028, "alpha": 67.08, "beta": 74.56, "gamma": 88.49}, "sites": [["La", "1a", 0, 0, 0], ["La", "2i", 0.3592, 0.4173, 0.2987], ["O", "2i", 0.1306, 0.96, 0.5447], ["O", "2i", 0.159, 0.3787, 0.6793], ["O", "2i", 0.4868, 0.2302, 0.0439]], "relaxed_in": "r²SCAN", "starting_structure": "a calculated one from the Alexandria database"}, "values": {"curie_temperature_K": null}, "ground_state": {"method": "r²SCAN", "program": "dft", "energy_above_hull_meV_per_atom": 70, "magnetic_order": "ferromagnetic", "kind_of_order_is_decided_in_this_method": false}, "notes_on_the_results": {"notes": ["None of the figures below is given as a value, since its spins lie on molecules or small clusters, whose atoms turn together, and the model takes each atom for a spin of its own.", "In this calculation it is an insulator. Its spins are O1 0.50 μB, with what they induce around them.", "The chief couplings in meV, each with the first atom's number of such neighbours: O1–O1 +219.0 (1 at 1.33 Å), +1.0 (1 at 2.83 Å), +0.31 (2 at 3.95 Å), +0.02 (2 at 6.01 Å), +0.03 (2 at 7.03 Å).", "All of one atom's couplings add up to: O1 +221 meV. The model fades them out between 7 and 14 Å, and each sum is of the faded ones, though the chief couplings are given whole.", "In the model this order is stable against every small turn, so no spiral, canting or other order lies lower.", "In a classical Monte Carlo (UppASD) it is disordered even at a twenty-fifth of the 855 K of mean field, so no ordering temperature or magnons are given. Its couplings of over a twentieth of the strongest join the spins only into small groups. The Curie–Weiss temperature is +855 K.", "The remaining notes are on the crystal's structure and ground state.", "The crystal lies 70 meV per atom above another structure of this formula, one built by analogy with a form of NdO₂, in space group C2/m.", "The magnetic order is undecided, since the lowest states are too close to rank with confidence.", "The gap depends on the order: in r²SCAN and on the same k-points, another state, with opposed spins and no net moment, has a gap that is 0.08 eV wider."]}, "run_times": {"this_property": ["r²SCAN single point (9 atoms, 112 k-points, spin-polarised, light settings): 16 s on 4 vCPUs (AMD EPYC).", "r²SCAN single point with exchange couplings (9 atoms, 225 k-points, spin-polarised): 4.7 min on 16 vCPUs (AMD EPYC).", "UppASD, classical Heisenberg Monte Carlo temperature scan with the model's ground state and spin waves (2 spins and 155 couplings per cell, supercells of some thousands of spins): 6 s on 16 vCPUs (AMD EPYC).", "Together these used 78 vCPU-minutes."]}}